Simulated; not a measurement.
{"formula": "Mg2PN3", "space_group": "Cmc2_1", "property": "point defect", "of": {"defect": "Al on Mg's site"}, "method": {"name": "HSE06 supercell at one k-point, with the atoms held where r²SCAN left them after a search in PBEsol, and corrected for its size", "program": "VASP 6.6.1, with our DFT code for the band gap and the permittivities, and pydefect 0.10.1 for the correction", "known_error": "Twenty donors' levels were 0.13 eV from measured ones on average, but the eight deeper than 0.1 eV were 0.3 off and the worst 1.2."}, "notes": ["Charges from +1 to −3 were calculated, in a supercell of 72 atoms whose images lie 9.7 Å apart. There, at one mean-value k-point, away from Γ, VASP relaxed 18 defect structures with PBEsol, and then, with r²SCAN, the best at each charge that the defect held. A relaxation stops, often at its first step in the second functional, once it is predicted to gain under 4 meV more in the first or 8 meV in the second, and that gain is counted. One that runs out of steps may have up to 50 meV left. The size correction (after Kumagai and Oba) uses a static permittivity of 7.4 to 12.8 by axis.", "This Al has its usual valence at a charge of +1, so at −3 the last electrons may be trapped on the host's atoms beside it. Only the nearest neighbours are listed, so longer bonds may be left out.", "The remaining notes are on the crystal's structure and ground state.", "The gap in r²SCAN is typically 20 to 30% too narrow, by our tests."], "caution": "Some of these results are doubtful; see the notes after them.", "values": {"host_band_gap_eV": 5.06, "stable_charges": null, "transition_levels": [{"charges": "+1/-1", "above_valence_band_eV": null, "below_conduction_band_eV": null}, {"charges": "-1/-3", "above_valence_band_eV": null, "below_conduction_band_eV": null}]}, "structure": {"cell": {"a": 9.723, "b": 5.653, "c": 4.708}, "sites": [["Mg", "8b", 0.1633, 0.1662, 0], ["P", "4a", 0, 0.338, 0.478], ["N", "4a", 0, 0.3901, 0.1236], ["N", "8b", 0.1405, 0.1968, 0.5498]], "relaxed_in": "r²SCAN", "starting_structure": "a calculated one from the Materials Project"}, "ground_state": {"method": "r²SCAN", "program": "our DFT code", "energy_above_hull_meV_per_atom": 0, "magnetic_order": "none"}, "notes_on_the_results": {"notes": ["VASP then ran HSE06 on five of the defect's structures and on the perfect cell, with the atoms held. Those are the states that were stable in r²SCAN or might become so, and the hybrid hasn't tested any other charge. The valence-band top is the perfect cell's highest level, moved by r²SCAN's step from its k-point to the true top, and the gap of 5.1 eV is HSE06's by our DFT code.", "As the Fermi level rises through the gap, the defect's charge seems to go from +1 to −1, then −3. (+1/−1) isn't settled: at a charge of 0, the study in r²SCAN, with self-interaction taken out, traps its electron, and the hybrid binds it less than that study does, and by under 0.6 eV if at all, on a structure from that study. Whatever that state's energy, the charges +1 and −1 cross 4.85 eV above the valence-band top and 0.21 eV below the conduction-band bottom, so the donor level is at least that deep. The charge of −1 may not be stable at all, since the state at a charge of 0 may lie lower. (−1/−3) isn't settled, and came out 4.93 eV above the valence-band top and 0.14 eV below the conduction-band bottom. It takes more than one electron at once, but there the charge −2 lies 0.03 eV higher, so near that a negative U isn't shown.", "Counting from the valence-band top, the study from r²SCAN's energies, in the same gap, has (+1/0) at 4.24 eV; (0/−3) unsettled at 5.05 eV. That study's energy at a charge of 0 isn't plain r²SCAN's, whose self-interaction tends to spread a carrier. The trapped electron's energy is taken from its orbital, as calculated in the same structure without that carrier. Not all of that study's levels are settled.", "At a charge of +1, it has 4 N at 1.92 to 1.97 Å, where Mg had 4 N at 2.07 to 2.14 Å. At a charge of −1, it has 3 N at 1.97 to 2.14 Å, where Mg had 4 N at 2.07 to 2.14 Å, and one N atom has moved 1.1 Å away from the defect's site. At a charge of −3, it has 4 N at 1.87 to 1.97 Å, where Mg had 4 N at 2.07 to 2.14 Å, and 2 P atoms have moved 0.7 to 0.8 Å off their sites.", "With self-interaction taken out, the study in r²SCAN traps an electron 0.82 eV from the conduction-band bottom, at a charge of 0. Methods can differ by half an eV or more on such a carrier, even on one structure.", "That near the conduction-band bottom, and at so high a charge, (−1/−3) may not lie in the gap at all, given the error of the correction for the cell's size.", "These further numbers aren't settled. A state at a charge of 0 isn't counted, since a carrier is bound less than in r²SCAN with its self-interaction taken out. If it is counted, then by HSE06's own states, at +1, 0, −1, −2 and −3, the metastable (+1/0) lies 0.08 eV below the conduction-band bottom.", "HSE06 often makes so wide a gap too narrow, by a few tenths of an eV or, in the widest, by over 2 eV, so levels may lie further from one edge or both than is given, and one just inside the true gap may be missed."]}, "run_times": {"this_property": ["Our DFT code, r²SCAN single point (12 atoms, 72 k-points): 4 s on 4 vCPUs (AMD EPYC).", "Our DFT code, HSE06 single point with band energies (12 atoms, 48 k-points, bands at 5 k-points): 20 s on 16 vCPUs (AMD EPYC).", "Our DFT code, r²SCAN single point with band energies (12 atoms, 126 k-points, bands at 4 k-points): 8 s on 4 vCPUs (AMD EPYC).", "Our DFT code, r²SCAN DFPT Γ-point phonons, permittivity and Born charges with their ground state (12 atoms, 72 k-points, further k-points of its own for the field's response): 19 s on 16 vCPUs (Intel Xeon).", "pydefect, finite-size charge corrections, 31 runs: 2 to 3 s each on 4 vCPUs, summing to 67 s.", "Its runs, timed or not, include those on the perfect crystal, and the semilocal search for the defect's structures."]}}